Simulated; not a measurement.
{"material": "amorphous Si₅₆B₃₂Mg₁₂ oxide", "nominal_atomic_percent": {"B": 11.76, "Mg": 4.41, "O": 63.24, "Si": 20.59}, "how_its_cells_were_made": "The learned potential PET-MAD-S 1.6 cooled 6 melts of about 102 atoms (starting temperature 4100 to 4400 K) at 110 to 120 K/ps, with its pressure corrected to DFT's, to 45% of their starting temperature, and then to 300 K in a few ps. VASP, in r²SCAN+rVV10 without spin, then relaxed each glass's atoms and volume at 0 K. Springs kept the hot anions from pairing. So fast a quench leaves more disorder than a real glass has, and the composition may really crystallise or unmix.", "cell": "Number 1 of 6. One cell's values scatter about the glass's.", "atoms_in_the_cell": {"B": 12, "Mg": 4, "O": 64, "Si": 21}, "structure": {"method": "A learned potential's quench, last relaxed in r²SCAN+rVV10 by our DFT code.", "cubic_cell_side_angstrom": 10.978, "positions_angstrom": {"B": [[4.47, 4.98, 9.11], [6.73, 0.39, 6.25], [0.27, 9.87, 7.14], [9.59, 6.88, 1.87], [7.27, 0.08, 8.58], [2.62, 8.66, 7.08], [4.6, 1.18, 5.22], [6.22, 3.83, 2.6], [10.42, 2.06, 9.36], [7.15, 7.52, 5.73], [6.89, 4.73, 8.58], [4.09, 2.37, 9.51]], "Mg": [[3.21, 0.14, 7.52], [0.37, 8.48, 3.18], [3.6, 7.33, 2.88], [5.17, 7.35, 8.09]], "O": [[2.14, 5.53, 0.47], [4.27, 9.2, 3.71], [3.71, 9.8, 10.76], [6.23, 5.05, 3.2], [8.08, 5.36, 8.43], [1.17, 4.31, 2.47], [8.19, 10.08, 8.48], [10.2, 10.02, 6.2], [1.3, 10.47, 10.43], [3.47, 4.73, 6.51], [0.52, 2.19, 8.55], [8.34, 6.28, 2.23], [10.57, 7.63, 4.71], [8.92, 7.75, 9.24], [2.87, 2.31, 1.85], [9.69, 9.87, 10.71], [3.49, 0.63, 4.64], [5.67, 5.4, 8.43], [6.36, 0.24, 7.55], [3.35, 7.39, 7.09], [5.15, 3.5, 1.83], [9.68, 2.24, 2.16], [6.79, 3.44, 8.93], [1.94, 2.5, 6.42], [2.86, 3.55, 4.22], [7.61, 6.62, 4.84], [6.74, 10.11, 3.3], [9.81, 0.32, 3.96], [8.01, 0.51, 5.85], [3.26, 9.6, 6.14], [10.48, 1.39, 10.54], [3.78, 6.12, 9.47], [1.35, 6.1, 6.03], [6.04, 7.56, 3.0], [6.01, 9.58, 0.92], [10.02, 6.74, 7.13], [7.36, 7.39, 7.09], [1.2, 0.09, 7.12], [7.93, 2.96, 0.26], [7.26, 0.96, 9.62], [4.54, 2.41, 5.81], [10.34, 1.68, 6.18], [10.5, 5.93, 1.35], [3.72, 1.57, 8.55], [1.13, 8.57, 6.77], [5.72, 0.43, 5.32], [10.77, 9.56, 8.44], [5.62, 8.34, 9.59], [3.69, 6.58, 4.61], [1.7, 7.04, 2.49], [2.8, 9.37, 8.38], [6.32, 8.57, 5.41], [1.71, 9.7, 3.86], [9.86, 8.15, 2.02], [4.06, 3.77, 9.39], [5.12, 0.85, 2.06], [7.27, 2.98, 2.79], [1.96, 7.86, 10.29], [9.24, 2.6, 8.95], [4.5, 1.93, 10.76], [0.91, 1.89, 3.48], [0.09, 0.03, 1.71], [4.15, 7.46, 0.74], [7.69, 0.67, 1.47]], "Si": [[4.97, 8.8, 10.95], [10.88, 10.9, 0.12], [2.97, 6.19, 5.94], [9.58, 0.37, 5.55], [9.4, 9.3, 9.23], [3.06, 10.02, 4.54], [1.08, 5.75, 1.74], [8.66, 6.8, 7.96], [2.37, 9.39, 9.96], [10.64, 1.12, 2.84], [4.4, 2.13, 1.36], [1.96, 3.02, 2.99], [5.87, 8.91, 3.88], [7.82, 2.47, 9.72], [6.38, 10.82, 1.88], [7.15, 6.37, 3.27], [0.2, 7.24, 6.07], [0.72, 1.66, 7.04], [3.18, 3.32, 5.77], [8.16, 2.21, 1.68], [2.98, 6.7, 10.77]]}}, "density": {"method": "The volume that VASP's r²SCAN+rVV10 gave after the learned potential's quench.", "known_error": "It was 4% from the measured density (root mean square) in 45 oxide glasses and dense films.", "g_per_cm3": 2.31}, "thermal_conductivity": {"method": "Calculated by the harmonic theory of Allen and Feldman, in r²SCAN+rVV10 without spin, by our plane-wave PAW DFT code. That relaxed the cell's atoms again at its volume, to 0.003 eV/Å, and found its force constants by perturbation theory, at 500 eV and Γ. They were interpolated to 4×4×4 wavevectors, with the long-ranged forces of the Born charges. A mode's diffusivity sums its couplings to the others by the heat flux, and we gave that sum's delta function a Gaussian's standard deviation of 1.6 meV, which is four spacings of the lower half of the modes. The modes have Bose–Einstein statistics, and the structure is frozen at every temperature. Anharmonicity, the long free paths of sound waves, any electrons' heat and a film's interfaces are left out.", "known_error": "It usually reads low, and it failed its check on films. For about 55 bulk oxide glasses at room temperature, it gave a median 0.8 of the measured value, and 0.65 to 1.1 for eight in ten. About a quarter of those were measured as diffusivities, which we multiplied by our own heat capacities. For 19 oxide and nitride films the median was 0.8 too, but that range was 0.5 to 1.6, and it predicted the changes between one laboratory's films no better than assuming none. In–Zn and In–Ga–Zn oxides read 0.45 to 0.75, and no oxide of Hf or Zr could be checked. Other temperatures are nearly unchecked, and the cold values can be much lower still, as Si₃N₄'s was at 100 K.", "at_300_k_w_per_m_k": 0.768, "along_x_y_and_z_at_300_k_w_per_m_k": [0.778, 0.777, 0.75], "by_temperature_w_per_m_k": {"100 K": 0.373, "150 K": 0.52, "200 K": 0.626, "250 K": 0.706, "300 K": 0.768, "400 K": 0.857, "500 K": 0.915, "600 K": 0.955}}, "dielectric_response": {"method": "Perturbation theory in r²SCAN+rVV10 by our DFT code, on a shifted 2×2×2 mesh, with the ions' part from the harmonic modes at Γ. One soft mode can dominate that part in a cell.", "known_error": "These weren't themselves checked against measurements. In 356 oxide cells both constants were a median 2% above those of a method in VASP, whose static constant erred by about 25% against measured oxides. That one was 1.6 to 1.8 times too high for five of nine films with much La or Zr, and only 0.4 to 0.6 of the four highest measured constants, those of Nb₂O₅, SrTa₂O₆, LaLuO₃ and a bismuth borate.", "electronic_dielectric_constant": 2.28, "static_dielectric_constant": 4.75, "mean_born_charges_e": {"B": 2.28, "Mg": 2.03, "O": -1.61, "Si": 3.21}}, "run_times": ["r²SCAN+rVV10 relaxation, perturbation theory with a field and Allen–Feldman sums in our DFT code (101 atoms): 350 s on 16 vCPUs (AMD EPYC)."]}